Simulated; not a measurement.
{"formula": "Ba3ZnB5O10(PO4)", "space_group": "Pmn2_1", "property": "Bader charges", "method": {"name": "r²SCAN, with Bader's analysis of the density", "program": "our DFT code", "known_error": "In our tests on over 100 crystals, our DFT code's and VASP's mean charges of an element differed by 0.01 e in the median, and by about 0.3 e at most, in perchlorates, where our DFT code's match a calculation with all the electrons."}, "notes": ["Sites are numbered by element in the order of the structure's list, and are given only where an element's atoms differ by 0.05 e or more.", "A Bader charge is not an oxidation state: in a salt it's usually smaller, and in an alloy it also counts how the atoms share the space.", "Our own script averages the atoms' charges, and gives any maximum of the density on a bond between two like atoms of a non-metal or metalloid to those atoms.", "The remaining notes are on the crystal's structure and ground state.", "The gap in r²SCAN is typically 20 to 30% too narrow, by our tests."], "values": {"mean_charges_e": {"Ba": 1.67, "Zn": 1.37, "B": 2.42, "P": 3.85, "O": -1.6}, "charges_of_unlike_sites_e": {"O1": -1.58, "O2": -1.54, "O3": -1.57, "O4": -1.6, "O5": -1.63, "O6": -1.58, "O7": -1.55, "O8": -1.63, "O9": -1.63}, "mean_basin_volumes_Å3": {"Ba": 24.1, "Zn": 10.1, "B": 1.4, "P": 2.8, "O": 15.0}}, "structure": {"cell": {"a": 10.372, "b": 7.083, "c": 8.222}, "sites": [["Ba", "2a", 0, 0.0286, 0], ["Ba", "4b", 0.2305, 0.4357, 0.2133], ["Zn", "2a", 0, 0.2406, 0.6081], ["B", "2a", 0, 0.5927, 0.4352], ["B", "4b", 0.1224, 0.8989, 0.4503], ["B", "4b", 0.2377, 0.0523, 0.7006], ["P", "2a", 0, 0.5663, 0.9362], ["O", "2a", 0, 0.3895, 0.0456], ["O", "2a", 0, 0.4025, 0.4178], ["O", "2a", 0, 0.5208, 0.7536], ["O", "2a", 0, 0.9708, 0.5102], ["O", "4b", 0.1157, 0.689, 0.4334], ["O", "4b", 0.1231, 0.6812, 0.9762], ["O", "4b", 0.1538, 0.1898, 0.7386], ["O", "4b", 0.1538, 0.9878, 0.2929], ["O", "4b", 0.2276, 0.9303, 0.5688]], "relaxed_in": "r²SCAN", "starting_structure": "a calculated one from the Materials Project"}, "ground_state": {"method": "r²SCAN", "program": "our DFT code", "energy_above_hull_meV_per_atom": 0, "magnetic_order": "none"}, "run_times": {"this_property": ["Our DFT code, r²SCAN single point with Bader charges (48 atoms, 72 k-points): 40 s on 16 vCPUs (AMD EPYC)."]}}